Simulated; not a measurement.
{"formula": "In3Ga4Ge2", "space_group": "P-62m", "property": "optical response and colour of a metal", "method": {"name": "r²SCAN", "program": "dft", "known_error": "In our tests on 21 metals, its reflectance near 633 nm missed the measured one by 4 percentage points in the median, but by 19 to 28 in copper, TiN and AuAl₂, and in an earlier test by 38 in VN."}, "notes": ["The spectrum is that of independent particles, without local fields or spin–orbit coupling. The free electrons' damping isn't calculated, but taken as 0.1 eV. The transitions between bands are smeared by 0.1 eV, and their lifetimes, which would smooth peaks and dips, are left out.", "A reflectance is a flat surface's at normal incidence, and the colour is that of its mirror reflection in daylight. They and ε are means over polarisations. The film is free-standing and has that mean ε, and the sunlight is AM1.5G. The sphere is far smaller than the wavelength, and a value for a range is a mean over photon energy.", "The lowest plasmon is taken as the first energy at which ε₁ rises through zero with an ε₂ under 2, or under 5 if that zero is sharp. The strongest peak of energy loss can lie far higher. Over 8 eV ε₁ often grazes zero, so the plasmon can be many eV wide, and another zero could have counted. Its energy hasn't been tested against measurement."], "values": {"unscreened_plasma_energy_of_free_electrons_eV": 6.47, "least_unscreened_plasma_energy_over_polarisations_eV": 6.22, "polarisation_of_plasmon_and_onset": "along c", "lowest_plasmon_eV": 13.07, "interband_onset_eV": null, "reflectance_percent": {"450 nm": 85, "550 nm": 84, "633 nm": 84, "650 nm": 83}, "permittivity_at_633_nm": {"ε1": -46, "ε2": 41}, "interband_ε2": {"0.5 eV": 141, "0.75 eV": 90, "1 eV": 112, "1.25 eV": 78, "1.5 eV": 74, "2 eV": 38, "3 eV": 10, "5 eV": 2.1}, "plasmonic_quality_−ε1/ε2_at_633_nm": 1.1, "colour_CIELAB": {"L*": 93, "a*": 0, "b*": -1, "C*": 1}, "sunlight_absorbed_by_an_opaque_piece_percent": 18, "daylight_through_a_10_nm_film_percent": 8, "width_of_hyperbolic_range_eV": 0.0, "absorption_of_a_small_sphere_in_water_um2_per_um3": {"400 to 700 nm": 4.3, "700 to 1350 nm": 1.5}, "mean_interband_ε2_from_800_to_2500_nm": 95}, "structure": {"cell": {"a": 7.175, "c": 4.29}, "sites": [["In", "3f", 0.4086, 0, 0], ["Ga", "1a", 0, 0, 0], ["Ga", "3g", 0.7451, 0, 0.5], ["Ge", "2d", "1/3", "2/3", 0.5]], "relaxed_in": "r²SCAN", "starting_structure": "a calculated one from the Alexandria database"}, "ground_state": {"method": "r²SCAN", "program": "dft", "energy_above_hull_meV_per_atom": 128, "magnetic_order": "none"}, "notes_on_the_results": {"notes": ["The free electrons' plasma energy is 6.47 eV (6.2 across c and 6.9 along c). The plasmon is given for light polarised along c, where the crystal conducts best. With the transitions between bands, the lowest plasmon lies at 13.07 eV, where that polarisation's ε₁ rises through zero and ε₂, with the free electrons' part, is 0.16.", "For light polarised along c, the ε₂ of the transitions between bands is already over 1 at 0.3 eV, the lowest energy that is looked at, so no onset is given. A clear window, in which it stays under 1 just above the plasmon, is looked for only where the plasmon lies under 5 eV.", "At 633 nm, depending on the polarisation, it reflects 85% across c and 82% along c, a contrast of 3 points.", "The absorption of a small sphere of it in water has no strong, clear peak between 0.5 and 5 eV, but rises to 44 μm² per μm³ by 5 eV. The sphere's plasmon needs ε₁ near −3.5 and a small ε₂."]}, "run_times": {"this_property": ["r²SCAN single point with independent-particle optics (9 atoms, 360 k-points, 116 bands, k·p interpolation between the k-points): 2.8 min on 4 vCPUs (Intel Xeon)."]}}